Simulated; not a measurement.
{"series": "dissociative adsorption, as the crystal changes (reaction: GeH₃C₄H₉(g) → GeH₂C₄H₉* + H*; face: (111)-2×2 with adatoms; cover of the other sites: none; site: an adatom and the nearest rest atom)", "what_changes": "the crystal", "about": "These values are gathered from the members' own records, and the series may have further members that aren't given here. A pair of members is compared in the methods that have both. The methods disagree on it if two put it in opposite orders, each by more than any stated margin, and it's otherwise too close to tell if one is within that margin. Signs are counted likewise. A percentage is null where the mean size is within the margin. Agreement between methods doesn't show that they're right.", "quantities": [{"quantity": "the barrier from the lowest earlier minimum on the surface to the saddle, in eV", "methods_and_checks": ["Plane-wave PAW DFT on slabs in the DFT code, with no zero-point terms. A learned potential proposed the structures, r²SCAN+rVV10 converged them, and any other method is a single point on those. This sort of step missed our check against measurements. Against 3 measured activation energies of hydrides' and HCl's sticking on Si(001) and Ge(001), with zero-point terms added and the lowest of our mechanisms for each, r²SCAN+rVV10 was off by 0.33 eV on average (98% of their mean size), and too low in each. On the same structures the error was 0.26 eV (77%) in HSE06-D3(BJ), 0.21 eV (62%) in rev-vdW-DF2, 0.19 eV (57%) in RPBE. An apparent activation energy of sticking is only a rough measure of the saddle's energy from the gas. RPBE has no dispersion term, so can put a state that dispersion binds, as it does a large adsorbed molecule, far too high. The methods' agreement is therefore also counted without it."], "members": [{"member": "Ge, at an adatom and the nearest rest atom (bare Ge and bare Ge)", "r²SCAN+rVV10": 0.97, "HSE06-D3(BJ)": 1.06, "rev-vdW-DF2": 0.96, "RPBE": 1.15}, {"member": "Si, at an adatom and the nearest rest atom (bare Si and bare Si)", "note": "Its own record lists a doubt.", "r²SCAN+rVV10": 0.77, "HSE06-D3(BJ)": 0.83, "rev-vdW-DF2": 0.72, "RPBE": 0.79}], "agreement": {"margin": 0.03, "all methods but RPBE": {"on_each_member's_sign": {"agree": 2, "disagree": 0}, "on_each_pair's_order": {"agree": 1, "disagree": 0}}, "all methods": {"on_each_member's_sign": {"agree": 2, "disagree": 0}, "on_each_pair's_order": {"agree": 1, "disagree": 0}}, "HSE06-D3(BJ) against r²SCAN+rVV10": {"on_each_member's_sign": {"agree": 2, "disagree": 0}, "on_each_pair's_order": {"agree": 1, "disagree": 0}, "mean_difference": 0.075, "mean_absolute_difference_as_percent_of_the_mean_size": 8.6, "mean_absolute_difference_in_changes_between_members_as_percent_of_their_mean_size": 15.0}, "rev-vdW-DF2 against r²SCAN+rVV10": {"on_each_member's_sign": {"agree": 2, "disagree": 0}, "on_each_pair's_order": {"agree": 1, "disagree": 0}, "mean_difference": -0.03, "mean_absolute_difference_as_percent_of_the_mean_size": 3.4, "mean_absolute_difference_in_changes_between_members_as_percent_of_their_mean_size": 20.0}, "RPBE against r²SCAN+rVV10": {"on_each_member's_sign": {"agree": 2, "disagree": 0}, "on_each_pair's_order": {"agree": 1, "disagree": 0}, "mean_difference": 0.1, "mean_absolute_difference_as_percent_of_the_mean_size": 11.5, "mean_absolute_difference_in_changes_between_members_as_percent_of_their_mean_size": 80.0}}}, {"quantity": "the largest rise on the whole way from the reactants to the products, any desorption included, in eV", "methods_and_checks": ["Plane-wave PAW DFT on slabs in the DFT code, with no zero-point terms. A learned potential proposed the structures, r²SCAN+rVV10 converged them, and any other method is a single point on those. This sort of step missed our check against measurements. Against 3 measured activation energies of hydrides' and HCl's sticking on Si(001) and Ge(001), with zero-point terms added and the lowest of our mechanisms for each, r²SCAN+rVV10 was off by 0.33 eV on average (98% of their mean size), and too low in each. On the same structures the error was 0.26 eV (77%) in HSE06-D3(BJ), 0.21 eV (62%) in rev-vdW-DF2, 0.19 eV (57%) in RPBE. An apparent activation energy of sticking is only a rough measure of the saddle's energy from the gas. RPBE has no dispersion term, so can put a state that dispersion binds, as it does a large adsorbed molecule, far too high. The methods' agreement is therefore also counted without it."], "members": [{"member": "Ge, at an adatom and the nearest rest atom (bare Ge and bare Ge)", "r²SCAN+rVV10": 0.97, "HSE06-D3(BJ)": 1.06, "rev-vdW-DF2": 0.96, "RPBE": 1.48}, {"member": "Si, at an adatom and the nearest rest atom (bare Si and bare Si)", "note": "Its own record lists a doubt.", "r²SCAN+rVV10": 0.77, "HSE06-D3(BJ)": 0.83, "rev-vdW-DF2": 0.72, "RPBE": 1.05}], "agreement": {"margin": 0.03, "all methods but RPBE": {"on_each_member's_sign": {"agree": 2, "disagree": 0}, "on_each_pair's_order": {"agree": 1, "disagree": 0}}, "all methods": {"on_each_member's_sign": {"agree": 2, "disagree": 0}, "on_each_pair's_order": {"agree": 1, "disagree": 0}}, "HSE06-D3(BJ) against r²SCAN+rVV10": {"on_each_member's_sign": {"agree": 2, "disagree": 0}, "on_each_pair's_order": {"agree": 1, "disagree": 0}, "mean_difference": 0.075, "mean_absolute_difference_as_percent_of_the_mean_size": 8.6, "mean_absolute_difference_in_changes_between_members_as_percent_of_their_mean_size": 15.0}, "rev-vdW-DF2 against r²SCAN+rVV10": {"on_each_member's_sign": {"agree": 2, "disagree": 0}, "on_each_pair's_order": {"agree": 1, "disagree": 0}, "mean_difference": -0.03, "mean_absolute_difference_as_percent_of_the_mean_size": 3.4, "mean_absolute_difference_in_changes_between_members_as_percent_of_their_mean_size": 20.0}, "RPBE against r²SCAN+rVV10": {"on_each_member's_sign": {"agree": 2, "disagree": 0}, "on_each_pair's_order": {"agree": 1, "disagree": 0}, "mean_difference": 0.395, "mean_absolute_difference_as_percent_of_the_mean_size": 45.4, "mean_absolute_difference_in_changes_between_members_as_percent_of_their_mean_size": 115.0}}}, {"quantity": "the saddle's energy from the gas, in eV", "methods_and_checks": ["Plane-wave PAW DFT on slabs in the DFT code, with no zero-point terms. A learned potential proposed the structures, r²SCAN+rVV10 converged them, and any other method is a single point on those. This sort of step missed our check against measurements. Against 3 measured activation energies of hydrides' and HCl's sticking on Si(001) and Ge(001), with zero-point terms added and the lowest of our mechanisms for each, r²SCAN+rVV10 was off by 0.33 eV on average (98% of their mean size), and too low in each. On the same structures the error was 0.26 eV (77%) in HSE06-D3(BJ), 0.21 eV (62%) in rev-vdW-DF2, 0.19 eV (57%) in RPBE. An apparent activation energy of sticking is only a rough measure of the saddle's energy from the gas. RPBE has no dispersion term, so can put a state that dispersion binds, as it does a large adsorbed molecule, far too high. The methods' agreement is therefore also counted without it."], "members": [{"member": "Ge, at an adatom and the nearest rest atom (bare Ge and bare Ge)", "r²SCAN+rVV10": 0.47, "HSE06-D3(BJ)": 0.39, "rev-vdW-DF2": 0.5, "RPBE": 1.48}, {"member": "Si, at an adatom and the nearest rest atom (bare Si and bare Si)", "note": "Its own record lists a doubt.", "r²SCAN+rVV10": 0.23, "HSE06-D3(BJ)": 0.13, "rev-vdW-DF2": 0.19, "RPBE": 1.05}], "agreement": {"margin": 0.03, "all methods but RPBE": {"on_each_member's_sign": {"agree": 2, "disagree": 0}, "on_each_pair's_order": {"agree": 1, "disagree": 0}}, "all methods": {"on_each_member's_sign": {"agree": 2, "disagree": 0}, "on_each_pair's_order": {"agree": 1, "disagree": 0}}, "HSE06-D3(BJ) against r²SCAN+rVV10": {"on_each_member's_sign": {"agree": 2, "disagree": 0}, "on_each_pair's_order": {"agree": 1, "disagree": 0}, "mean_difference": -0.09, "mean_absolute_difference_as_percent_of_the_mean_size": 25.7, "mean_absolute_difference_in_changes_between_members_as_percent_of_their_mean_size": 8.3}, "rev-vdW-DF2 against r²SCAN+rVV10": {"on_each_member's_sign": {"agree": 2, "disagree": 0}, "on_each_pair's_order": {"agree": 1, "disagree": 0}, "mean_difference": -0.005, "mean_absolute_difference_as_percent_of_the_mean_size": 10.0, "mean_absolute_difference_in_changes_between_members_as_percent_of_their_mean_size": 29.2}, "RPBE against r²SCAN+rVV10": {"on_each_member's_sign": {"agree": 2, "disagree": 0}, "on_each_pair's_order": {"agree": 1, "disagree": 0}, "mean_difference": 0.915, "mean_absolute_difference_as_percent_of_the_mean_size": 261.4, "mean_absolute_difference_in_changes_between_members_as_percent_of_their_mean_size": 79.2}}}, {"quantity": "the adsorption energy, in eV", "methods_and_checks": ["Plane-wave PAW DFT on slabs in the DFT code, with no zero-point terms. A learned potential proposed the structures, r²SCAN+rVV10 converged them, and any other method is a single point on those. This sort of step missed our check against measurements. Against 3 measured activation energies of hydrides' and HCl's sticking on Si(001) and Ge(001), with zero-point terms added and the lowest of our mechanisms for each, r²SCAN+rVV10 was off by 0.33 eV on average (98% of their mean size), and too low in each. On the same structures the error was 0.26 eV (77%) in HSE06-D3(BJ), 0.21 eV (62%) in rev-vdW-DF2, 0.19 eV (57%) in RPBE. An apparent activation energy of sticking is only a rough measure of the saddle's energy from the gas. RPBE has no dispersion term, so can put a state that dispersion binds, as it does a large adsorbed molecule, far too high. The methods' agreement is therefore also counted without it."], "members": [{"member": "Ge, at an adatom and the nearest rest atom (bare Ge and bare Ge)", "r²SCAN+rVV10": -0.49, "HSE06-D3(BJ)": -0.66, "rev-vdW-DF2": -0.47, "RPBE": 0.33}, {"member": "Si, at an adatom and the nearest rest atom (bare Si and bare Si)", "note": "Its own record lists a doubt.", "r²SCAN+rVV10": -0.54, "HSE06-D3(BJ)": -0.7, "rev-vdW-DF2": -0.54, "RPBE": 0.26}], "agreement": {"margin": 0.03, "all methods but RPBE": {"on_each_member's_sign": {"agree": 2, "disagree": 0}, "on_each_pair's_order": {"agree": 1, "disagree": 0}}, "all methods": {"on_each_member's_sign": {"agree": 0, "disagree": 2}, "on_each_pair's_order": {"agree": 1, "disagree": 0}}, "HSE06-D3(BJ) against r²SCAN+rVV10": {"on_each_member's_sign": {"agree": 2, "disagree": 0}, "on_each_pair's_order": {"agree": 1, "disagree": 0}, "mean_difference": -0.165, "mean_absolute_difference_as_percent_of_the_mean_size": 32.0, "mean_absolute_difference_in_changes_between_members_as_percent_of_their_mean_size": 20.0}, "rev-vdW-DF2 against r²SCAN+rVV10": {"on_each_member's_sign": {"agree": 2, "disagree": 0}, "on_each_pair's_order": {"agree": 1, "disagree": 0}, "mean_difference": 0.01, "mean_absolute_difference_as_percent_of_the_mean_size": 1.9, "mean_absolute_difference_in_changes_between_members_as_percent_of_their_mean_size": 40.0}, "RPBE against r²SCAN+rVV10": {"on_each_member's_sign": {"agree": 0, "disagree": 2}, "on_each_pair's_order": {"agree": 1, "disagree": 0}, "mean_difference": 0.81, "mean_absolute_difference_as_percent_of_the_mean_size": 157.3, "mean_absolute_difference_in_changes_between_members_as_percent_of_their_mean_size": 40.0}}}, {"quantity": "the reaction energy, in eV", "methods_and_checks": ["Plane-wave PAW DFT on slabs in the DFT code, with no zero-point terms. A learned potential proposed the structures, r²SCAN+rVV10 converged them, and any other method is a single point on those. This sort of step missed our check against measurements. Against 3 measured activation energies of hydrides' and HCl's sticking on Si(001) and Ge(001), with zero-point terms added and the lowest of our mechanisms for each, r²SCAN+rVV10 was off by 0.33 eV on average (98% of their mean size), and too low in each. On the same structures the error was 0.26 eV (77%) in HSE06-D3(BJ), 0.21 eV (62%) in rev-vdW-DF2, 0.19 eV (57%) in RPBE. An apparent activation energy of sticking is only a rough measure of the saddle's energy from the gas. RPBE has no dispersion term, so can put a state that dispersion binds, as it does a large adsorbed molecule, far too high. The methods' agreement is therefore also counted without it."], "members": [{"member": "Ge, at an adatom and the nearest rest atom (bare Ge and bare Ge)", "r²SCAN+rVV10": -1.27, "HSE06-D3(BJ)": -1.49, "rev-vdW-DF2": -0.94, "RPBE": -0.32}, {"member": "Si, at an adatom and the nearest rest atom (bare Si and bare Si)", "note": "Its own record lists a doubt.", "r²SCAN+rVV10": -2.27, "HSE06-D3(BJ)": -2.51, "rev-vdW-DF2": -2.07, "RPBE": -1.4}], "agreement": {"margin": 0.03, "all methods but RPBE": {"on_each_member's_sign": {"agree": 2, "disagree": 0}, "on_each_pair's_order": {"agree": 1, "disagree": 0}}, "all methods": {"on_each_member's_sign": {"agree": 2, "disagree": 0}, "on_each_pair's_order": {"agree": 1, "disagree": 0}}, "HSE06-D3(BJ) against r²SCAN+rVV10": {"on_each_member's_sign": {"agree": 2, "disagree": 0}, "on_each_pair's_order": {"agree": 1, "disagree": 0}, "mean_difference": -0.23, "mean_absolute_difference_as_percent_of_the_mean_size": 13.0, "mean_absolute_difference_in_changes_between_members_as_percent_of_their_mean_size": 2.0}, "rev-vdW-DF2 against r²SCAN+rVV10": {"on_each_member's_sign": {"agree": 2, "disagree": 0}, "on_each_pair's_order": {"agree": 1, "disagree": 0}, "mean_difference": 0.265, "mean_absolute_difference_as_percent_of_the_mean_size": 15.0, "mean_absolute_difference_in_changes_between_members_as_percent_of_their_mean_size": 13.0}, "RPBE against r²SCAN+rVV10": {"on_each_member's_sign": {"agree": 2, "disagree": 0}, "on_each_pair's_order": {"agree": 1, "disagree": 0}, "mean_difference": 0.91, "mean_absolute_difference_as_percent_of_the_mean_size": 51.4, "mean_absolute_difference_in_changes_between_members_as_percent_of_their_mean_size": 8.0}}}]}